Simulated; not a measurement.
{"formula": "Ti4C3", "space_group": "C2/m", "property": "plasma frequency and Fermi velocity", "method": {"name": "r²SCAN", "program": "The DFT code and BoltzTraP2 26.3.1", "known_error": "In our tests on 28 metals, its plasma frequencies missed the measured ones by 13% in the median and were mostly too high, most of all in the magnets Fe and FeSn, at 1.7 and 2.6 times the measured."}, "notes": ["BoltzTraP2 interpolated the bands from 1986 irreducible k-points. The sums over the Fermi surface are at 300 K, without spin–orbit coupling. The plasma frequency is Drude's, unscreened. All electrons are taken to have one mean free path λ, which isn't calculated. Correlations that make electrons heavier are left out."], "values": {"plasma_frequency_eV": 3.18, "rms_fermi_velocity_1e5_m_per_s": 3.48, "resistivity_times_mean_free_path_1e-16_ohm_m2": 17.8, "lowest_plasma_frequency_eV": 2.77, "highest_plasma_frequency_eV": 3.57, "resistivity_times_mean_free_path_along_best_axis_1e-16_ohm_m2": 14.2, "resistivity_times_mean_free_path_along_worst_axis_1e-16_ohm_m2": 23.5}, "structure": {"cell": {"a": 11.187, "b": 3.093, "c": 5.251, "beta": 117.33}, "sites": [["Ti", "4i", 0.1315, 0, 0.4591], ["Ti", "4i", 0.3713, 0, 0.0248], ["C", "2a", 0, 0, 0], ["C", "4i", 0.2628, 0, 0.2671]], "relaxed_in": "r²SCAN", "starting_structure": "a calculated one from the Alexandria database"}, "ground_state": {"method": "r²SCAN", "program": "dft", "energy_above_hull_meV_per_atom": 116, "magnetic_order": "none"}, "notes_on_the_results": {"notes": ["The plasma frequency is 3.57 eV at 7° from a, 3.14 along b and 2.77 at 7° from the normal to the ab plane, with a root mean square of 3.18.", "The resistivity times λ is 14.2 × 10⁻¹⁶ Ω m² at 3° from a, 18.2 along b and 23.5 at 3° from the normal to the ab plane, with a harmonic mean of 17.8."]}, "run_times": {"this_property": ["r²SCAN single point with band energies, 3 runs (7 atoms, 540 k-points): from 16 s (bands at 796 k-points) to 21 s (bands at 320 k-points) on 4 vCPUs, summing to 58 s.", "r²SCAN single point with band energies, 2 runs (7 atoms, 540 k-points): 7 s (bands at 320 k-points) and 12 s (bands at 1,986 k-points) on 16 vCPUs (Intel Xeon).", "BoltzTraP2, band interpolation and Boltzmann transport, 3 runs (7 atoms, 4 bands): from 4 s (257 irreducible k-points) to 18 s (1,986 irreducible k-points) on 4 vCPUs (Intel Xeon), summing to 27 s.", "Together these used 11 vCPU-minutes."]}}